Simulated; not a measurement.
{"formula": "Si2CN4", "space_group": "Aea2", "property": "a dopant's or impurity's charge states, levels and formation energy", "of": {"defect": "Ag on Si's site"}, "series": ["Guests on Si's site in Si2CN4 (Aea2)", "Ag on Si's site in different crystals"], "results": {"r²SCAN": {"method": {"name": "r²SCAN supercell at one k-point, searched from several starting structures in PBEsol, corrected for its size, and set against HSE06's band edges, with the energies of the states that are stable or nearly so from a larger supercell of 168 atoms", "program": "VASP 6.6.1 for the supercells and the alignment of the band edges, and our DFT code for the host's permittivities, gap in HSE06 and competing phases, with our own scripts for the search, the relaxations and the size correction", "known_error": "As it's run here, against 33 measured levels of 4d and 5d metals on a site (21 in Si or Ge), this method was 0.18 eV off on average, or 14% of the gap (35% at worst), and mostly too high, where guessing mid-gap is 26% off. Any that it didn't find in the gap (5) count as at its edge. That passed our mark. The tests of the method as it's run here weren't blind: the calculation, and our rules for which values count, were refined after results on those cases had been seen, though nothing was fitted to them. Formation energies were checked only for 8 interstitial 3d metals in Si, and were 0.43 eV (16%) from measured ones on average, and mostly too low.", "formation_energies": "They are VASP's, all lowered by 0.02 eV, which is our DFT code's difference from it on single points at a charge of −2, each with its own elements. That is because VASP's PAW files here are lighter."}, "values": {"host_band_gap_in_HSE06_eV": 5.77, "stable_charges": [2, 1, -1, -2, -3], "transition_levels": [{"charges": "+2/+1", "above_valence_band_eV": 0.87, "below_conduction_band_eV": 4.9}, {"charges": "+1/-1", "above_valence_band_eV": 1.61, "below_conduction_band_eV": 4.17}, {"charges": "-1/-2", "above_valence_band_eV": 2.45, "below_conduction_band_eV": 3.32}, {"charges": "-2/-3", "above_valence_band_eV": 3.79, "below_conduction_band_eV": 1.98}], "formation_energy_with_fermi_level_at_valence_band_top_eV": {"+3": 4.66, "+2": 3.92, "+1": 4.79, "0": 6.53, "-1": 8.01, "-2": 10.46, "-3": 14.25}, "formation_energy_with_fermi_level_in_mid_gap_eV": 4.68, "growth_for_these_energies": {"chemical_potentials_from_elements_at_0_K_eV": {"Ag": 0.0, "Si": -2.98}, "in_equilibrium_with": ["the phases into which the crystal would decompose, in its place", "elemental Ag", "solid Si₃N₄ from the Materials Project"]}, "unpaired_electrons": {"+2": 1, "+1": 0, "-1": null, "-2": 1, "-3": 0}, "capture_of_a_carrier": {"charge_before": -1, "captures": "electron", "zero_phonon_line_eV": 3.32, "relaxation_energy_eV": 0.49, "mean_phonon_energy_meV": 105, "huang_rhys_factor": null, "classical_barrier_to_nonradiative_capture_eV": 4.14, "emission_peak_if_radiative_eV": 2.84, "emission_width_at_300_K_eV": 0.54}}, "bader_charges": {"method": "Bader's partition of r²SCAN's density in our DFT code, on VASP's structures and spins, in units of e. They are usually much smaller than formal charges.", "by_the_cell's_charge": {"+2": {"guest": 0.66, "atom_that_it_replaces": 3.25, "nearest_neighbours": [{"element": "C", "count": 1, "mean_charge": 0.98, "in_the_perfect_crystal": 1.94}, {"element": "N", "count": 1, "mean_charge": -1.78, "in_the_perfect_crystal": -2.41}]}, "+1": {"guest": 0.61, "atom_that_it_replaces": 3.25, "nearest_neighbours": [{"element": "C", "count": 1, "mean_charge": 0.97, "in_the_perfect_crystal": 1.94}, {"element": "N", "count": 1, "mean_charge": -2.2, "in_the_perfect_crystal": -2.41}]}, "−1": {"guest": 0.95, "atom_that_it_replaces": 3.25, "nearest_neighbours": [{"element": "N", "count": 4, "mean_charge": -1.85, "in_the_perfect_crystal": -2.26}]}, "−2": {"guest": 0.82, "atom_that_it_replaces": 3.25, "nearest_neighbours": [{"element": "N", "count": 4, "mean_charge": -1.97, "in_the_perfect_crystal": -2.26}]}, "−3": {"guest": 0.55, "atom_that_it_replaces": 3.25, "nearest_neighbours": [{"element": "C", "count": 1, "mean_charge": 1.66, "in_the_perfect_crystal": 1.94}, {"element": "N", "count": 4, "mean_charge": -2.06, "in_the_perfect_crystal": -2.26}]}}}, "second_code": {"method": "Our DFT code repeated the stable states in r²SCAN as single points on VASP's structures and spins, with its own PAW files and its own energies of the elements. It then searched each for a lower electronic state, with the spin free and the atoms held. The structures, the band edges, any change in a larger supercell and any hydrogen-like estimate are taken from the first calculation, so those aren't checked.", "levels_above_valence_band": {"(+2/+1)": {"VASP_eV": 0.87, "dft_eV": 0.88, "difference_as_percent_of_the_gap": 0.1}, "(+1/−1)": {"VASP_eV": 1.61, "dft_eV": 1.61, "difference_as_percent_of_the_gap": 0.1}, "(−1/−2)": {"VASP_eV": 2.45, "dft_eV": 2.42, "difference_as_percent_of_the_gap": -0.5}, "(−2/−3)": {"VASP_eV": 3.79, "dft_eV": 3.75, "difference_as_percent_of_the_gap": -0.7}}, "formation_energy_from_the_elements_in_mid_gap": {"VASP_eV": 7.68, "dft_eV": 7.66, "difference_as_percent": -0.3}, "search_by_charge": {"+2": "It found no state more than 0.05 eV lower.", "+1": "It found no state more than 0.05 eV lower.", "−1": "It found no state more than 0.05 eV lower.", "−2": "It found no state more than 0.05 eV lower.", "−3": "It found no state more than 0.05 eV lower."}}, "g0w0": {"method": "Our DFT code ran G₀W₀ from r²SCAN, without spin–orbit coupling, on the host's own cell, with a k-mesh of 3×3×3, and on the defect's closed shells, with the supercell's 84 sites and one k-point. A closed shell's quasiparticle gives the level with the atoms held, and our own code corrects that for the cell's size, taking its charge as a point. VASP's energy of the relaxation that follows is added where an electron leaves, and subtracted where one arrives. A level that takes several electrons at once is the mean of its steps. These levels weren't converged in the cell's size or checked against measurements, and a d or f level can depend strongly on the functional from which G₀W₀ starts.", "host's_gap_eV": 7.07, "levels": {"(+2/+1)": {"r²SCAN's_level_as_percent_of_HSE06's_gap": 15, "G₀W₀'s_level_above_its_valence_band_eV": 1.17, "as_percent_of_its_gap": 16, "steps": [{"from_charge": 1, "to_charge": 2, "G₀W₀'s_level_with_the_atoms_held_eV": 0.54, "r²SCAN's_relaxation_energy_eV": 0.65, "change_in_a_larger_supercell_eV": -0.03}]}, "(+1/−1)": {"r²SCAN's_level_as_percent_of_HSE06's_gap": 28, "doubt": "Our DFT code warned of this quasiparticle, or it mixes several of r²SCAN's orbitals.", "G₀W₀'s_level_above_its_valence_band_eV": 2.14, "as_percent_of_its_gap": 30, "steps": [{"from_charge": 1, "to_charge": 0, "G₀W₀'s_level_with_the_atoms_held_eV": 4.03, "r²SCAN's_relaxation_energy_eV": 1.7, "change_in_a_larger_supercell_eV": -0.06}, {"from_charge": -1, "to_charge": 0, "G₀W₀'s_level_with_the_atoms_held_eV": 1.56, "r²SCAN's_relaxation_energy_eV": 0.42, "change_in_a_larger_supercell_eV": 0.03}]}, "(−1/−2)": {"r²SCAN's_level_as_percent_of_HSE06's_gap": 42, "G₀W₀'s_level_above_its_valence_band_eV": 2.78, "as_percent_of_its_gap": 39, "steps": [{"from_charge": -1, "to_charge": -2, "G₀W₀'s_level_with_the_atoms_held_eV": 3.21, "r²SCAN's_relaxation_energy_eV": 0.49, "change_in_a_larger_supercell_eV": 0.05}]}, "(−2/−3)": {"r²SCAN's_level_as_percent_of_HSE06's_gap": 66, "G₀W₀'s_level_above_its_valence_band_eV": 4.2, "as_percent_of_its_gap": 59, "steps": [{"from_charge": -3, "to_charge": -2, "G₀W₀'s_level_with_the_atoms_held_eV": 3.56, "r²SCAN's_relaxation_energy_eV": 0.57, "change_in_a_larger_supercell_eV": 0.08}]}}}}, "HSE06": {"method": {"name": "HSE06 supercell at one k-point, with the atoms relaxed from where r²SCAN left them after a search in PBEsol, and also from where the other hybrid did, and corrected for its size, with r²SCAN's changes of energy in a larger supercell of 168 atoms", "program": "Our DFT code, after the semilocal runs in VASP 6.6.1, with our own scripts for the search, the relaxations and the size correction", "known_error": "As it's run here, against 33 measured levels of 4d and 5d metals on a site (21 in Si or Ge), this method was 0.12 eV off on average, or 10% of the gap (32% at worst), and mostly too high, where guessing mid-gap is 26% off. Any that it didn't find in the gap (6) count as at its edge. That passed our mark. The tests of the method as it's run here weren't blind: the calculation, and our rules for which values count, were refined after results on those cases had been seen, though nothing was fitted to them."}, "values": {"host_band_gap_eV": 5.78, "stable_charges": [2, 1, -1, -2, -3], "transition_levels": [{"charges": "+2/+1", "above_valence_band_eV": 0.72, "below_conduction_band_eV": 5.06}, {"charges": "+1/-1", "above_valence_band_eV": 1.85, "below_conduction_band_eV": 3.94}, {"charges": "-1/-2", "above_valence_band_eV": 2.14, "below_conduction_band_eV": 3.64}, {"charges": "-2/-3", "above_valence_band_eV": 3.59, "below_conduction_band_eV": 2.19}], "capture_of_a_carrier": {"charge_before": -3, "captures": "hole", "zero_phonon_line_eV": 3.59, "relaxation_energy_eV": 0.68, "mean_phonon_energy_meV": 93, "huang_rhys_factor": null, "classical_barrier_to_nonradiative_capture_eV": 3.14, "emission_peak_if_radiative_eV": 2.91, "emission_width_at_300_K_eV": 0.61}}}, "DD-RSH-CAM": {"method": {"name": "DD-RSH-CAM supercell at one k-point, with the atoms relaxed from where r²SCAN left them after a search in PBEsol, and also from where the other hybrid did, and corrected for its size, with r²SCAN's changes of energy in a larger supercell of 168 atoms", "program": "Our DFT code, after the semilocal runs in VASP 6.6.1, with our own scripts for the search, the relaxations and the size correction", "known_error": "As it's run here, against 31 measured levels of 4d and 5d metals on a site (21 in Si or Ge), this method was 0.17 eV off on average, or 13% of the gap (32% at worst), and mostly too high, where guessing mid-gap is 25% off. Any that it didn't find in the gap (6) count as at its edge. That passed our mark. It gave no value for 2 more. The tests of the method as it's run here weren't blind: the calculation, and our rules for which values count, were refined after results on those cases had been seen, though nothing was fitted to them."}, "values": {"host_band_gap_eV": 7.46, "stable_charges": [3, 2, 1, -1, -2, -3], "further_charges_may_be_stable": true, "transition_levels": [{"charges": "+3/+2", "above_valence_band_eV": 0.77, "below_conduction_band_eV": 6.69}, {"charges": "+2/+1", "above_valence_band_eV": 1.75, "below_conduction_band_eV": 5.71}, {"charges": "+1/-1", "above_valence_band_eV": 2.75, "below_conduction_band_eV": 4.71}, {"charges": "-1/-2", "above_valence_band_eV": 3.01, "below_conduction_band_eV": 4.45}, {"charges": "-2/-3", "above_valence_band_eV": 4.35, "below_conduction_band_eV": 3.11}], "capture_of_a_carrier": {"charge_before": -3, "captures": "hole", "zero_phonon_line_eV": 4.35, "relaxation_energy_eV": 0.82, "mean_phonon_energy_meV": 94, "huang_rhys_factor": 8.7, "classical_barrier_to_nonradiative_capture_eV": 3.81, "emission_peak_if_radiative_eV": 3.53, "emission_width_at_300_K_eV": 0.67}}}}, "agreement": "The functionals r²SCAN, HSE06 and DD-RSH-CAM agree that this defect can turn positive (a donor level) or negative (an acceptor level), but not on its charges: in r²SCAN and HSE06 it is stable at a charge of +2, +1, −1, −2 and −3; in DD-RSH-CAM at +3, +2, +1, −1, −2 and −3. A level counts here however deep it is, and needn't dope the crystal. Further charges may be stable in DD-RSH-CAM. Of the levels that can be compared, (+2/+1) differs most: r²SCAN, HSE06 and DD-RSH-CAM put it 15%, 12% and 23% of the way up their gaps, and differ by 11% of the gap. These results aren't independent: the hybrids start from r²SCAN's structures and spins, or from each other's, and try no other charge, and r²SCAN takes HSE06's band edges. At a charge of −1 their spins differ, with a net moment of 0 μB in r²SCAN, 0 μB in HSE06 and 2 μB in DD-RSH-CAM.", "formation_energy_from_the_elements_in_mid_gap": {"about": "The guest comes from its element at 0 K, and any atom that it replaces returns to its own, so no compound limits their chemical potentials. The Fermi level is in the middle of HSE06's gap, and each method has its own lowest charge there. The elements have r²SCAN's structures and magnetic orders in each method, but for weak moments and moves worth under 0.05 eV, and any change that r²SCAN found in a larger supercell is added in each. Unless it's noted otherwise, the r²SCAN and rev-vdW-DF2 values are VASP's, shifted by our DFT code's difference from it on single points in r²SCAN. The HSE06 value comes from the same code and supercells as its levels, with no dispersion forces. The rev-vdW-DF2 value comes from single points in VASP on r²SCAN's structures and spins, at each charge within 0.5 eV of the lowest in r²SCAN. HSE06's and rev-vdW-DF2's formation energies haven't been checked against measurements.", "r²SCAN": {"program": "VASP, shifted towards our DFT code", "charge": -2, "energy_eV": 7.66}, "HSE06": {"program": "our DFT code", "charge": -2, "energy_eV": 7.84, "by_charge_with_fermi_level_at_valence_band_top_eV": {"+2": 7.07, "+1": 7.79, "−1": 11.48, "−2": 13.62, "−3": 17.21}}, "rev-vdW-DF2": {"program": "VASP, shifted towards our DFT code", "charge": -2, "energy_eV": 7.16}, "agreement": {"on_the_sign": "they agree", "spread_eV": 0.68, "spread_as_percent_of_the_mean_size": 9}}, "explaining_quantities": {"about": "These are for the first supercell, and the charges that came out stable, except those whose energy is only an estimate. Each functional relaxes from the last one's structure, and stops once it's predicted to gain under 8 meV more (16 in r²SCAN, after its first step), so distances may be a few hundredths of an Å off its own minimum, or still the last one's. One k-point can split bonds that should be equal, by as much as 6% for a soft centre in a narrow gap, and so a splitting of that size doesn't show a real distortion. A guest's move off its site may be false too. Orbitals are Kohn–Sham ones at the supercell's one k-point, which misses the band edges, and count from that functional's own valence-band top with no correction for the cell's charge, so they aren't transition levels. The nearest atoms needn't all be bonded.", "host_band_edges_on_r²SCAN's_structure_with_the_mean_potentials_aligned": {"r²SCAN": {"valence_band_top_eV": 0.0, "conduction_band_bottom_eV": 4.94}, "HSE06": {"valence_band_top_eV": -0.61, "conduction_band_bottom_eV": 5.17}}, "host_static_permittivity_in_r²SCAN_principal_values": [5.0, 5.1, 8.9], "r²SCAN": {"moments_and_shares": "within VASP's atomic spheres", "nearest_atoms_of_the_replaced_atom_Å": {"N": [1.69, 1.72, 1.73, 1.73]}, "by_charge": {"+2": {"nearest_atoms_Å": {"C": [1.95], "N": [2.08, 2.41, 2.51]}, "guest_off_its_site_Å": 1.87, "largest_move_of_a_host_atom_Å": 2.21, "the_cell's_moment_μB": 1, "moment_on_the_guest_μB": 0.06, "highest_filled_orbital": {"eV": 0.05, "percent_on_the_guest": 29}, "lowest_empty_orbital": {"eV": 1.21, "percent_on_the_guest": 12}}, "+1": {"nearest_atoms_Å": {"C": [1.94], "N": [2.1, 2.46, 2.56]}, "guest_off_its_site_Å": 1.94, "largest_move_of_a_host_atom_Å": 2.15, "the_cell's_moment_μB": 0, "highest_filled_orbital": {"eV": 0.94, "percent_on_the_guest": 20}, "lowest_empty_orbital": {"eV": 2.46, "percent_on_the_guest": 3}}, "-1": {"is_settled": false, "nearest_atoms_Å": {"N": [2.0, 2.06, 2.22, 2.26]}, "guest_off_its_site_Å": 0.63, "largest_move_of_a_host_atom_Å": 1.22, "the_cell's_moment_μB": 0, "highest_filled_orbital": {"eV": 0.52, "percent_on_the_guest": 22}, "lowest_empty_orbital": {"eV": 0.99, "percent_on_the_guest": 39}}, "-2": {"nearest_atoms_Å": {"N": [2.06, 2.1, 2.24, 2.4]}, "guest_off_its_site_Å": 0.68, "largest_move_of_a_host_atom_Å": 1.31, "the_cell's_moment_μB": 1, "moment_on_the_guest_μB": 0.36, "highest_filled_orbital": {"eV": 1.08, "percent_on_the_guest": 41}, "lowest_empty_orbital": {"eV": 1.75, "percent_on_the_guest": 50}}, "-3": {"nearest_atoms_Å": {"N": [2.14, 2.16, 2.4, 2.49], "C": [2.58]}, "guest_off_its_site_Å": 0.82, "largest_move_of_a_host_atom_Å": 1.47, "the_cell's_moment_μB": 0, "highest_filled_orbital": {"eV": 2.03, "percent_on_the_guest": 59}, "lowest_empty_orbital": {"eV": 5.13, "percent_on_the_guest": 0}}}}, "HSE06": {"moments_and_shares": "Hirshfeld's and Voronoi's, in our DFT code", "nearest_atoms_of_the_replaced_atom_Å": {"N": [1.69, 1.72, 1.73, 1.73]}, "by_charge": {"+2": {"nearest_atoms_Å": {"C": [1.98], "N": [2.12, 2.48, 2.51]}, "guest_off_its_site_Å": 1.93, "largest_move_of_a_host_atom_Å": 2.26, "the_cell's_moment_μB": 1, "moment_on_the_guest_μB": 0.05, "highest_filled_orbital": {"eV": 0.02, "percent_on_the_guest": 20}, "lowest_empty_orbital": {"eV": 2.21, "percent_on_the_guest": 5}}, "+1": {"nearest_atoms_Å": {"C": [1.96], "N": [2.1, 2.5, 2.56]}, "guest_off_its_site_Å": 1.95, "largest_move_of_a_host_atom_Å": 2.18, "the_cell's_moment_μB": 0, "highest_filled_orbital": {"eV": 0.91, "percent_on_the_guest": 12}, "lowest_empty_orbital": {"eV": 3.64, "percent_on_the_guest": 2}}, "-1": {"nearest_atoms_Å": {"N": [2.01, 2.04, 2.19, 2.22]}, "guest_off_its_site_Å": 0.6, "largest_move_of_a_host_atom_Å": 1.2, "the_cell's_moment_μB": 0, "highest_filled_orbital": {"eV": 0.44, "percent_on_the_guest": 14}, "lowest_empty_orbital": {"eV": 1.92, "percent_on_the_guest": 31}}, "-2": {"nearest_atoms_Å": {"N": [2.04, 2.09, 2.2, 2.37]}, "guest_off_its_site_Å": 0.64, "largest_move_of_a_host_atom_Å": 1.26, "the_cell's_moment_μB": 1, "moment_on_the_guest_μB": 0.44, "highest_filled_orbital": {"eV": 0.92, "percent_on_the_guest": 17}, "lowest_empty_orbital": {"eV": 2.6, "percent_on_the_guest": 43}}, "-3": {"nearest_atoms_Å": {"N": [2.15, 2.18, 2.37, 2.46], "C": [2.61]}, "guest_off_its_site_Å": 0.79, "largest_move_of_a_host_atom_Å": 1.46, "the_cell's_moment_μB": 0, "highest_filled_orbital": {"eV": 1.89, "percent_on_the_guest": 43}, "lowest_empty_orbital": {"eV": 6.0, "percent_on_the_guest": 0}}}}, "DD-RSH-CAM": {"moments_and_shares": "Hirshfeld's and Voronoi's, in our DFT code", "nearest_atoms_of_the_replaced_atom_Å": {"N": [1.69, 1.72, 1.73, 1.73]}, "by_charge": {"+3": {"nearest_atoms_Å": {"C": [2.07], "N": [2.2, 2.3, 2.52]}, "guest_off_its_site_Å": 1.16, "largest_move_of_a_host_atom_Å": 2.4, "the_cell's_moment_μB": 2, "moment_on_the_guest_μB": 0.08, "highest_filled_orbital": {"eV": 0.09, "percent_on_the_guest": 3}, "lowest_empty_orbital": {"eV": 3.77, "percent_on_the_guest": 6}}, "+2": {"nearest_atoms_Å": {"C": [2.03], "N": [2.17, 2.44, 2.66]}, "guest_off_its_site_Å": 2.05, "largest_move_of_a_host_atom_Å": 2.31, "the_cell's_moment_μB": 1, "moment_on_the_guest_μB": 0.02, "highest_filled_orbital": {"eV": -0.04, "percent_on_the_guest": 8}, "lowest_empty_orbital": {"eV": 4.37, "percent_on_the_guest": 2}}, "+1": {"nearest_atoms_Å": {"C": [2.02], "N": [2.12, 2.53, 2.55]}, "guest_off_its_site_Å": 1.96, "largest_move_of_a_host_atom_Å": 2.19, "the_cell's_moment_μB": 0, "highest_filled_orbital": {"eV": 0.84, "percent_on_the_guest": 8}, "lowest_empty_orbital": {"eV": 5.48, "percent_on_the_guest": 2}}, "-1": {"nearest_atoms_Å": {"N": [2.05, 2.07, 2.18, 2.41]}, "guest_off_its_site_Å": 0.7, "largest_move_of_a_host_atom_Å": 1.27, "the_cell's_moment_μB": 2, "moment_on_the_guest_μB": 0.52, "highest_filled_orbital": {"eV": 0.58, "percent_on_the_guest": 4}, "lowest_empty_orbital": {"eV": 3.91, "percent_on_the_guest": 17}}, "-2": {"nearest_atoms_Å": {"N": [2.03, 2.08, 2.2, 2.36]}, "guest_off_its_site_Å": 0.62, "largest_move_of_a_host_atom_Å": 1.23, "the_cell's_moment_μB": 1, "moment_on_the_guest_μB": 0.51, "highest_filled_orbital": {"eV": 0.9, "percent_on_the_guest": 12}, "lowest_empty_orbital": {"eV": 4.37, "percent_on_the_guest": 49}}, "-3": {"nearest_atoms_Å": {"N": [2.2, 2.2, 2.37, 2.44], "C": [2.66]}, "guest_off_its_site_Å": 0.75, "largest_move_of_a_host_atom_Å": 1.49, "the_cell's_moment_μB": 0, "highest_filled_orbital": {"eV": 1.68, "percent_on_the_guest": 36}, "lowest_empty_orbital": {"eV": 7.68, "percent_on_the_guest": 0}}}}}, "structure": {"host": {"relaxed_in": "r²SCAN", "relaxed_by": "our DFT code", "cell": {"a": 5.467, "b": 13.926, "c": 4.85}, "sites": [["Si", "8b", 0.097, 0.2023, 0], ["C", "4a", 0, 0, 0.0491], ["N", "8b", 0.0282, 0.0856, 0.0553], ["N", "8b", 0.1257, 0.228, 0.6543]], "starting_structure": "a calculated one from the Materials Project"}, "defect_in_r²SCAN": {"supercell_vectors_Å": [[10.935, 0.0, 0.0], [5.467, -6.963, -7.274], [5.467, 6.963, -7.274]], "the_16_nearest_atoms_from_the_guest_by_charge_Å": {"+2": [["C", -1.12, -1.6, 0.1], ["N", 1.08, 1.69, 0.54], ["N", -1.03, 2.11, -0.55], ["N", 0.78, -0.03, -2.39], ["Si", 0.96, 1.55, 2.24], ["N", -0.91, 2.2, -1.85], ["N", 1.38, -0.03, 2.74], ["C", 1.34, -1.22, 2.52], ["C", 1.18, -1.17, -2.62], ["N", -1.67, -2.62, 0.05], ["Si", 0.69, 1.63, -2.68], ["N", -2.04, 2.54, 0.18], ["N", -0.66, 1.88, 2.78], ["Si", 1.91, 2.94, -0.29], ["N", 1.26, -2.41, 2.33], ["N", 1.95, 2.55, -1.97]], "+1": [["C", -1.13, -1.58, 0.09], ["N", 1.08, 1.7, 0.56], ["N", -1.13, 2.09, -0.62], ["N", 0.72, 0.0, -2.46], ["Si", 0.96, 1.59, 2.19], ["C", 1.28, -1.17, 2.54], ["N", -1.71, -2.59, 0.06], ["C", 1.13, -1.13, -2.67], ["N", 1.33, 0.01, 2.81], ["N", -1.0, 2.25, -1.91], ["Si", 0.63, 1.69, -2.69], ["N", -2.1, 2.59, 0.13], ["N", -0.67, 1.93, 2.79], ["Si", 1.87, 2.92, -0.25], ["N", 1.19, -2.36, 2.32], ["N", 1.9, 2.58, -1.97]], "-1, not settled": [["N", 0.34, 0.91, -1.75], ["N", -0.52, -1.31, 1.5], ["N", 1.95, 0.65, 0.85], ["N", -1.11, 1.78, 0.85], ["C", -0.46, -2.4, 0.95], ["Si", 1.87, 0.56, -2.37], ["Si", -0.87, 1.94, -2.33], ["Si", 1.87, 0.54, 2.53], ["Si", -2.58, 1.98, 0.09], ["Si", -0.91, 1.91, 2.5], ["N", 2.24, -1.08, -2.14], ["N", -2.4, 1.61, -1.6], ["Si", 2.9, 1.8, 0.09], ["N", 0.37, 1.01, 3.26], ["N", -0.38, -3.5, 0.43], ["N", 3.09, 1.51, -1.61]], "-2": [["N", 0.38, 0.85, -1.84], ["N", -0.63, -1.36, 1.48], ["N", 1.93, 0.79, 0.83], ["N", -1.08, 1.97, 0.84], ["C", -0.46, -2.42, 0.93], ["Si", 1.92, 0.58, -2.43], ["Si", -0.79, 1.92, -2.37], ["Si", 1.89, 0.64, 2.48], ["Si", -2.53, 2.05, 0.06], ["N", -2.33, 1.64, -1.63], ["Si", -0.9, 2.02, 2.48], ["N", 0.39, 1.1, 3.21], ["N", 2.4, -1.06, -2.28], ["Si", 2.94, 1.86, 0.05], ["N", -0.25, -3.51, 0.39], ["N", 3.13, 1.55, -1.65]], "-3": [["N", -0.58, -1.38, 1.53], ["N", 0.49, 0.85, -1.93], ["N", 2.06, 0.95, 0.79], ["N", -0.94, 2.16, 0.81], ["C", -0.34, -2.39, 0.92], ["Si", -0.63, 1.96, -2.41], ["Si", -2.37, 2.15, 0.01], ["Si", 2.03, 0.77, 2.41], ["Si", 2.03, 0.64, -2.46], ["N", -2.19, 1.74, -1.68], ["Si", -0.75, 2.12, 2.43], ["N", 0.53, 1.2, 3.18], ["N", -0.05, -3.46, 0.35], ["N", 2.58, -0.99, -2.35], ["Si", 3.09, 1.94, 0.01], ["N", -3.55, 1.06, 0.75]]}}}, "notes": {"on all the methods": ["Charges from +3 to −3 were calculated, in a supercell of 84 atoms whose images lie 10.9 Å apart. There, at one mean-value k-point, away from Γ, VASP relaxed 123 defect structures with PBEsol, and then, with r²SCAN, the best at each charge that the defect held. A relaxation stops, often at its first step in the second functional, once it is predicted to gain under 4 meV more in the first or 8 meV in the second (16 after its first step), and that gain is counted. One that runs out of steps may have up to 50 meV left. The size correction (after Kumagai and Oba) uses a static permittivity of 5.0 to 8.9 by axis. Of the structures in PBEsol, 64 began from random distortions, at charges of +2, +1, 0, −1, −2 and −3, and one of these came to no usable end. Where PBEsol left other forms near the best there, the lowest few were relaxed in r²SCAN too. Last, seven in PBEsol began from the best structure of a nearby charge. That stage found no clearly lower state that is counted. Since the first supercell's size can decide between close structures, two more of them, at charges of −1 and −2, were relaxed in r²SCAN in a larger one too. No clearly lower state came of that.", "Only the nearest neighbours are listed, so longer bonds may be left out.", "Every value leaves out spin–orbit coupling, which in r²SCAN hardly changes the host's gap.", "The host was relaxed with its symmetry kept. On a coarser k-mesh that both codes took, VASP's gap with the supercell's PAW files differs from our DFT code's in HSE06 by +0.001 eV (+0.0%), and in DD-RSH-CAM by +0.026 eV (+0.4%).", "DD-RSH-CAM's share of exact exchange comes from the electronic permittivity in r²SCAN, and wasn't made self-consistent. Fitted to the screening in the random-phase approximation on r²SCAN's bands, its inverse range is 1.31 Å⁻¹.", "The search can still miss a lower structure. In 91 settled defects of a random sample, twelve further random starting structures at each charge that they held lowered the least energy at some Fermi level by over 0.1 eV in 11, in r²SCAN's first supercell. The median of those falls was 0.4 eV (17% of the gap), and the largest 1.9 eV. Counting unstable charges too, 27 of 424 states fell by over 0.1 eV. This record's values include no such further random structures.", "To scale any error here, 0.1 eV is 1.7% of this crystal's gap in HSE06. The tests and other runs of ours that the methods' notes cite mostly used earlier builds of the programs."], "on r²SCAN": ["Aligned by the mean electrostatic potential, HSE06's valence-band top lies 0.61 eV below r²SCAN's, and its conduction-band bottom 0.23 eV above r²SCAN's, whose gap is 4.94 eV with the supercell's settings. Unless it is said below, a deep level stays put while those edges move, so its depth changes by that edge's shift.", "With r²SCAN, VASP also relaxed the states that are stable or nearly so in a larger supercell, of 168 atoms whose images lie 13.9 Å apart, and corrected them likewise. That changed their energies by +0.10 eV at +2, +0.07 eV at +1, +0.01 eV at 0, +0.04 eV at −1, +0.08 eV at −2 and +0.16 eV at −3. The results include those changes, while the structures and the relaxation that follows a capture are the first cell's. Any other charge takes the change of the nearest one that was repeated. Counting from the valence-band top, the first cell alone gave (+2/+1) at 0.90 eV; (+1/−1) at 1.62 eV; (−1/−2) at 2.40 eV; (−2/−3) at 3.71 eV.", "The level (+1/−1) takes more than one electron at once (negative U), and there the charge 0 lies 0.14 eV higher.", "At a charge of −3, it has 4 N at 2.14 to 2.49 Å and 1 C at 2.58 Å, where Si had 4 N at 1.69 to 1.73 Å, and lies 0.8 Å off the site, and one N atom has moved 1.5 Å away from the defect's site. At a charge of −2, with one unpaired electron and 45% of the atoms' spin on one Ag, it has 4 N at 2.06 to 2.40 Å, where Si had 4 N at 1.69 to 1.73 Å, and lies 0.7 Å off the site, and one N atom has moved 1.3 Å away from the defect's site. At a charge of −1, it has 4 N at 2.00 to 2.26 Å, where Si had 4 N at 1.69 to 1.73 Å, and lies 0.6 Å off the site, and one N atom has moved 1.2 Å away from the defect's site. At a charge of +1, it has 1 C at 1.94 Å and 1 N at 2.10 Å, where Si had 4 N at 1.69 to 1.73 Å (of which 3 N are now 2.46 to 3.34 Å away), and lies 1.9 Å off the site, and one N atom has moved 2.1 Å off its site, and two N have formed a bond of 1.31 Å. At a charge of +2, with one unpaired electron and 53% of the atoms' spin on one N, it has 1 C at 1.95 Å and 1 N at 2.08 Å, where Si had 4 N at 1.69 to 1.73 Å (of which 3 N are now 2.41 to 3.26 Å away), and lies 1.9 Å off the site, and one N atom has moved 2.2 Å off its site, and two N have formed a bond of 1.31 Å.", "By these energies the crystal can't form from N₂ at 1000 K and 1 bar (−1.03 eV for N), so, of the growths that its competing phases allow, the one that needs the least of that gas is taken, whether or not it is the best. These energies put the crystal 82 meV per atom above its competing phases of other formulas, so it is taken as level with them, which narrows the chemical potentials' range or fixes them.", "At a charge of −1 the defect can capture an electron from the conduction-band bottom, which frees 3.32 eV. The atoms then move, by 2.4 amu^½ Å in mass-weighted distance, and give 0.49 eV to phonons, so the emission peaks at 2.84 eV. Of that relaxation, 0.23 eV is the correction for the cell's size, mostly for the ions' polarisation beyond it. The motion and its forces are only those within the cell. By the forces that set off that motion, the phonons' mean energy is 105 meV. That makes the band 0.53 eV wide at half its height in the cold, and 0.54 eV at 300 K. The two states' parabolas cross 4.1 eV up, which is the classical barrier to capture without light. Any error in HSE06's gap passes into these energies. Stiff modes rule the phonons' mean energy, and far softer ones the atoms' motion, so that Huang–Rhys factor can't be trusted. This isn't the light of a transition within Ag's own d or f shells, which wasn't calculated. The electron is taken from its band's edge, though by this method it first traps itself in this crystal, by 1.38 eV, which would lower the zero-phonon line by as much. In our tests of an earlier version of this method in GaN, emission peaks were 0.15 to 0.9 eV too low, or 4 to 26% of its gap.", "Where Ag has a partly filled d or f shell, its levels are less sure, since r²SCAN misplaces such a shell. The spin isn't settled, since in the first supercell, with two unpaired electrons the charge of −1 lies only about 0.01 eV higher than with none.", "With the Fermi level less than 1.02 eV below the conduction-band bottom its energy is below zero, so it would form until it had pushed the Fermi level back. No growth is in equilibrium with so unstable a crystal. ", "The supercell's shape and volume were held, and the strain around this Ag reaches its images, so the formation energies may be too high or too low.", "The size correction reaches 2.4 eV in the first supercell, so the energy at a charge of +3 and −3 is less sure. HSE06 often makes so wide a gap too narrow, by a few tenths of an eV or, in the widest, by over 2 eV, so levels may lie further from one edge or both than is given, and one just inside the true gap may be missed. The edges' error also passes into the formation energies of charged states, and of those with a shallow or localised carrier.", "The chemical potentials rest on energies at 0 K in r²SCAN, by our DFT code, of the elements, the host and any competing phases, each relaxed within its symmetry and searched for lower magnetic states in small cells. Those phases were picked from lists of known and predicted crystals by earlier calculations and learned potentials' estimates, so one may have been missed. Unmeasured cells that seem to be only the host with a little of the guest weren't counted."], "on HSE06": ["Our DFT code then relaxed the perfect cell and eleven of the defect's structures in HSE06, on the same lattice. The perfect cell's atoms moved by up to 0.01 Å, which gained 0.07 eV, and the defect's structures were given the same moves beforehand. The valence-band top and the gap of 5.78 eV are HSE06's by our DFT code for the crystal's own cell, whose atoms were relaxed likewise, but on a k-mesh and with its symmetry kept. That widened the gap by 0.01 eV.", "At each structure's end our DFT code searched for a lower electronic state, with the net spin free. The atoms were held in that search, so it can miss a state that is lower only once they have moved. At a charge of −1 the state that counts is that search's, with opposed moments and no net spin, and lies 0.05 eV below the state with no net spin from which the search began, which is part of its gain on relaxing.", "At a charge of +3 the defect was also relaxed from the structure and spin that it has in DD-RSH-CAM, which gave the state that counts, whose gain on relaxing is from there. At a charge of −1 the defect was also relaxed from the structure and spin that it has in DD-RSH-CAM, which gave no clearly lower state that it holds tightly.", "With r²SCAN, VASP also relaxed the states that are stable or nearly so in a larger supercell, of 168 atoms whose images lie 13.9 Å apart, and corrected them likewise. That changed their energies by +0.10 eV at +2, +0.07 eV at +1, +0.01 eV at 0, +0.04 eV at −1, +0.08 eV at −2 and +0.16 eV at −3. HSE06 wasn't run in that cell, and its energies at those charges are given the same changes. Any other charge takes the change of the nearest one that was repeated.", "As the Fermi level rises through the gap, the defect's charge goes from +2 to +1, then −1, then −2, then −3. (+2/+1) lies 0.72 eV above the valence-band top and 5.06 eV below the conduction-band bottom. (+1/−1) lies 1.85 eV above the valence-band top and 3.94 eV below the conduction-band bottom. It takes more than one electron at once (negative U), and there the charge 0 lies 0.64 eV higher. (−1/−2) lies 2.14 eV above the valence-band top and 3.64 eV below the conduction-band bottom. (−2/−3) lies 3.59 eV above the valence-band top and 2.19 eV below the conduction-band bottom.", "Counting from the valence-band top, the study from r²SCAN's energies, in HSE06's gap of 5.77 eV on r²SCAN's structure, has (+2/+1) at 0.87 eV; (+1/−1) at 1.61 eV; (−1/−2) at 2.45 eV; (−2/−3) at 3.79 eV.", "At a charge of −3, it has 4 N at 2.15 to 2.46 Å and 1 C at 2.61 Å, where Si had 4 N at 1.69 to 1.73 Å, and lies 0.8 Å off the site, and one N atom has moved 1.5 Å away from the defect's site. At a charge of −2, with one unpaired electron and 44% of the atoms' spin on one Ag, it has 4 N at 2.04 to 2.37 Å, where Si had 4 N at 1.69 to 1.73 Å, and lies 0.6 Å off the site, and one N atom has moved 1.3 Å away from the defect's site. At a charge of −1, it has 4 N at 2.01 to 2.22 Å, where Si had 4 N at 1.69 to 1.73 Å, and lies 0.6 Å off the site, and one N atom has moved 1.2 Å away from the defect's site. At a charge of +1, it has 1 C at 1.96 Å and 1 N at 2.10 Å, where Si had 4 N at 1.69 to 1.73 Å (of which 3 N are now 2.50 to 3.37 Å away), and lies 1.9 Å off the site, and one N atom has moved 2.2 Å off its site, and two N have formed a bond of 1.29 Å. At a charge of +2, with one unpaired electron and 57% of the atoms' spin on one N, it has 1 C at 1.98 Å and 1 N at 2.12 Å, where Si had 4 N at 1.69 to 1.73 Å (of which 3 N are now 2.51 to 3.35 Å away), and lies 1.9 Å off the site, and one N atom has moved 2.3 Å off its site, and two N have formed a bond of 1.29 Å.", "The defect's own relaxation in HSE06 gained 0.33 eV at +3, 0.09 eV at +2, 0.06 eV at +1, 0.09 eV at 0, 0.09 eV at −1, 0.04 eV at −2 and 0.03 eV at −3.", "At a charge of −3 the defect can capture a hole from the valence-band top, which frees 3.59 eV. The atoms then move, by 2.5 amu^½ Å in mass-weighted distance, and give 0.68 eV to phonons, so the emission peaks at 2.91 eV. Of that relaxation, 0.25 eV is the correction for the cell's size, mostly for the ions' polarisation beyond it. The motion and its forces are only those within the cell. By the forces that set off that motion, the phonons' mean energy is 93 meV. That makes the band 0.59 eV wide at half its height in the cold, and 0.61 eV at 300 K. The two states' parabolas cross 3.1 eV up, which is the classical barrier to capture without light. Any error in HSE06's gap passes into these energies. Stiff modes rule the phonons' mean energy, and far softer ones the atoms' motion, so that Huang–Rhys factor can't be trusted. This isn't the light of a transition within Ag's own d or f shells, which wasn't calculated. This hybrid's light, as it's calculated here, wasn't checked against measurement.", "Where Ag has a partly filled d or f shell, its levels are less sure, since its starting structures and spins come from semilocal functionals, and a hybrid too can misplace such a shell.", "HSE06 often makes so wide a gap too narrow, by a few tenths of an eV or, in the widest, by over 2 eV, so levels may lie further from one edge or both than is given, and one just inside the true gap may be missed.", "The search can miss holes that are trapped on separate anions, and the hybrid was given a further start for them only where its notes say so, on one choice of atoms. So a state with several holes may lie lower than any here, by some tenths of an eV or more, which would move or add levels on the valence band's side."], "on DD-RSH-CAM": ["Our DFT code then relaxed the perfect cell and eleven of the defect's structures in DD-RSH-CAM, on the same lattice. The perfect cell's atoms moved by up to 0.05 Å, which gained 0.36 eV, and the defect's structures were given the same moves beforehand. The valence-band top and the gap of 7.46 eV are DD-RSH-CAM's by our DFT code for the crystal's own cell, whose atoms were relaxed likewise, but on a k-mesh and with its symmetry kept. That widened the gap by 0.04 eV. DD-RSH-CAM's share of exact exchange falls from 100% at short range to 30% at long range, which is the inverse of the crystal's electronic permittivity, and is half way between at 0.4 Å.", "At each structure's end our DFT code searched for a lower electronic state, with the net spin free. The atoms were held in that search, so it can miss a state that is lower only once they have moved. At a charge of 0 the state that counts is that search's, with one unpaired electron, and lies 0.06 eV below the state with one unpaired electron from which the search began, which is part of its gain on relaxing.", "At a charge of −1 the defect was also relaxed from the structure and spin that it has in HSE06, which gave no clearly lower state that it holds tightly.", "With r²SCAN, VASP also relaxed the states that are stable or nearly so in a larger supercell, of 168 atoms whose images lie 13.9 Å apart, and corrected them likewise. That changed their energies by +0.10 eV at +2, +0.07 eV at +1, +0.01 eV at 0, +0.04 eV at −1, +0.08 eV at −2 and +0.16 eV at −3. DD-RSH-CAM wasn't run in that cell, and its energies at those charges are given the same changes. Any other charge takes the change of the nearest one that was repeated.", "As the Fermi level rises through the gap, the defect's charge goes from +3 to +2, then +1, then −1, then −2, then −3. (+3/+2) lies 0.77 eV above the valence-band top and 6.69 eV below the conduction-band bottom. (+2/+1) lies 1.75 eV above the valence-band top and 5.71 eV below the conduction-band bottom. (+1/−1) lies 2.75 eV above the valence-band top and 4.71 eV below the conduction-band bottom. It takes more than one electron at once (negative U), and there the charge 0 lies 0.70 eV higher. (−1/−2) lies 3.01 eV above the valence-band top and 4.45 eV below the conduction-band bottom. (−2/−3) lies 4.35 eV above the valence-band top and 3.11 eV below the conduction-band bottom.", "Counting from the valence-band top, the study from r²SCAN's energies, in HSE06's gap of 5.8 eV, has (+2/+1) at 0.87 eV; (+1/−1) at 1.61 eV; (−1/−2) at 2.45 eV; (−2/−3) at 3.79 eV. That puts (+2/+1) 4.90 eV, (+1/−1) 4.17 eV, (−1/−2) 3.32 eV and (−2/−3) 1.98 eV below HSE06's conduction-band bottom.", "At a charge of −3, it has 4 N at 2.20 to 2.44 Å and 1 C at 2.66 Å, where Si had 4 N at 1.69 to 1.73 Å, and lies 0.7 Å off the site, and one N atom has moved 1.5 Å away from the defect's site. At a charge of −2, with one unpaired electron and 51% of the atoms' spin on one Ag, it has 4 N at 2.03 to 2.36 Å, where Si had 4 N at 1.69 to 1.73 Å, and lies 0.6 Å off the site, and one N atom has moved 1.2 Å away from the defect's site. At a charge of −1, with two unpaired electrons and 61% of the atoms' spin on one N and one Ag, it has 4 N at 2.05 to 2.41 Å, where Si had 4 N at 1.69 to 1.73 Å, and lies 0.7 Å off the site, and one N atom has moved 1.3 Å away from the defect's site. At a charge of +1, it has 1 C at 2.02 Å and 1 N at 2.12 Å, where Si had 4 N at 1.69 to 1.73 Å (of which 3 N are now 2.53 to 3.41 Å away), and lies 2.0 Å off the site, and one N atom has moved 2.2 Å off its site, and two N have formed a bond of 1.28 Å. At a charge of +2, with one unpaired electron and 67% of the atoms' spin on one N, it has 1 C at 2.03 Å and 2 N at 2.17 to 2.44 Å, where Si had 4 N at 1.69 to 1.73 Å (of which 3 N are now 2.66 to 3.51 Å away), and lies 2.0 Å off the site, and one N atom has moved 2.3 Å off its site, and two N have formed a bond of 1.28 Å.", "The defect's own relaxation in DD-RSH-CAM gained 1.23 eV at +3, 0.53 eV at +2, 0.43 eV at +1, 0.45 eV at 0, 0.19 eV at −1, 0.17 eV at −2 and 0.19 eV at −3.", "At a charge of −3 the defect can capture a hole from the valence-band top, which frees 4.35 eV. The atoms then move, by 2.6 amu^½ Å in mass-weighted distance, and give 0.82 eV to phonons, so the emission peaks at 3.53 eV. Of that relaxation, 0.24 eV is the correction for the cell's size, mostly for the ions' polarisation beyond it. The motion and its forces are only those within the cell. By the forces that set off that motion, the phonons' mean energy is 94 meV, and so the Huang–Rhys factor is 8.7. That makes the band 0.65 eV wide at half its height in the cold, and 0.67 eV at 300 K. The two states' parabolas cross 3.8 eV up, which is the classical barrier to capture without light. Any error in DD-RSH-CAM's gap passes into these energies. Stiff modes rule the phonons' mean energy, so the Huang–Rhys factor is a lower bound. This isn't the light of a transition within Ag's own d or f shells, which wasn't calculated. This hybrid's light, as it's calculated here, wasn't checked against measurement.", "Where Ag has a partly filled d or f shell, its levels are less sure, since its starting structures and spins come from semilocal functionals, and a hybrid too can misplace such a shell.", "In the study in r²SCAN, the last hole at a charge of +3 is bound hardly more deeply, if at all, than one that traps itself in the perfect crystal, which gains 0.30 eV with its self-interaction avoided. So it may belong or pass to the host, and that charge may not be stable.", "The search can miss holes that are trapped on separate anions, and the hybrid was given a further start for them only where its notes say so, on one choice of atoms. So a state with several holes may lie lower than any here, by some tenths of an eV or more, which would move or add levels on the valence band's side.", "No charge more positive than +3 was calculated, though it may reach one, so a level may be missing, and the formation energy too high.", "At a charge of +1 and +2 it has moved so far that it is really an interstitial beside a vacancy."]}, "run_times": ["HSE06 single point, with a search for lower states, in our DFT code, 2 runs (84 atoms): 262 to 610 s each on 8 vCPUs (AMD EPYC, Intel Xeon).", "HSE06 relaxation, with a search for lower states, in our DFT code, 12 runs (84 atoms): 236 to 3,159 s each on 8 vCPUs (AMD EPYC, Intel Xeon).", "HSE06 band edges of the host in our DFT code (14 atoms): 15 s on 16 vCPUs (AMD EPYC).", "HSE06 relaxation of the host's own cell in our DFT code (14 atoms): 46 s on 8 vCPUs (Intel Xeon).", "HSE06 band edges of the host in our DFT code (14 atoms): 40 s on 8 vCPUs (AMD EPYC).", "DD-RSH-CAM single point, with a search for lower states, in our DFT code, 2 runs (84 atoms): 283 to 726 s each on 8 vCPUs (AMD EPYC, Intel Xeon).", "DD-RSH-CAM relaxation, with a search for lower states, in our DFT code, 13 runs (84 atoms): 471 to 7,184 s each on 8 vCPUs (AMD EPYC, Intel Xeon).", "DD-RSH-CAM band edges of the host in our DFT code (14 atoms): 22 s on 16 vCPUs (AMD EPYC).", "DD-RSH-CAM relaxation of the host's own cell in our DFT code (14 atoms): 86 s on 8 vCPUs (AMD EPYC).", "DD-RSH-CAM band edges of the host in our DFT code (14 atoms): 120 s on 8 vCPUs (Intel Xeon).", "HSE06 single point of a reference in our DFT code, 2 runs (1 to 2 atoms): 13 to 20 s each on 8 vCPUs (AMD EPYC).", "r²SCAN single point, with a search for lower states, in our DFT code, 6 runs (84 atoms): 35 to 84 s each on 8 vCPUs (AMD EPYC, Intel Xeon).", "r²SCAN single point of a reference in our DFT code, 2 runs (1 to 2 atoms): 3 to 7 s each on 8 vCPUs (AMD EPYC).", "G₀W₀ of the host in our DFT code (14 atoms): 20 s on 16 vCPUs (Intel Xeon).", "G₀W₀ of a doped supercell in our DFT code, 3 runs (84 atoms): 64 to 171 s each on 16 vCPUs (AMD EPYC)."]}